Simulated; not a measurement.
{"formula": "Ca3Mn2O7", "space_group": "Cmc2_1", "property": "refractive index and optical absorption", "method": {"name": "r²SCAN+U by independent particles, moved to HSE06's gap, without excitons, local fields, phonons or spin–orbit coupling", "program": "dft", "known_error": "We have no test on magnets, and in our tests on 54 other crystals with direct gaps over 1.2 eV, it missed the refractive index measured below the gap by 3% on average."}, "notes": ["In a magnet one shift for all transitions is crude, and those within an ion's own shell, which colour many such crystals, are missing.", "The onsets share the error of HSE06's gap. In our tests on 44 magnetic insulators of 3d metals, HSE06 missed the measured gap, mostly an edge of absorption, by 0.7 eV on average, and was usually too wide.", "The remaining notes are on the crystal's structure and ground state.", "In our tests on oxides, the gap in r²SCAN with a U missed measured ones by 0.5 eV on average, and was about as often too wide as too narrow.", "r²SCAN+U can choose the wrong magnetic order, or give one to a crystal that really has none."], "values": {"refractive_index_at_long_wavelengths": 2.34, "electronic_permittivity": 5.46, "refractive_index_at_589_nm": 2.51, "refractive_index_at_589_nm_by_polarisation": {"along a": 2.46, "along b": 2.54, "along c": 2.53}, "birefringence_at_long_wavelengths": 0.025, "birefringence_at_589_nm": 0.082, "abbe_number": null, "onset_of_direct_absorption_at_1_per_μm_eV": 2.81, "onset_above_band_gap_eV": 0.14, "onset_of_direct_absorption_at_10_per_μm_eV": 3.05, "direct_absorption_at_589_nm_per_μm": 0, "efficiency_of_an_ideal_solar_cell_0.5_μm_thick_by_direct_absorption_percent": 6.8}, "structure": {"cell": {"a": 19.328, "b": 5.244, "c": 5.243}, "sites": [["Ca", "4a", 0, 0.253, 0], ["Ca", "8b", 0.1866, 0.2562, 0.9436], ["Mn", "8b", 0.098, 0.2492, 0.4688], ["O", "4a", 0, 0.1929, 0.46], ["O", "8b", 0.0866, 0.4618, 0.7574], ["O", "8b", 0.108, 0.0373, 0.1822], ["O", "8b", 0.1955, 0.2913, 0.4743]], "relaxed_in": "r²SCAN+U (U = 1.7 eV on Mn)", "starting_structure": "a measured one from the Crystallography Open Database"}, "ground_state": {"method": "r²SCAN+U", "program": "dft", "energy_above_hull_meV_per_atom": 5, "magnetic_order": "antiferromagnetic"}, "notes_on_the_results": {"notes": ["Every transition is moved up by 1.10 eV, which makes the least direct gap 2.68 eV, as in HSE06. That is also its band gap, to within 0.02 eV.", "The transition across r²SCAN+U's least direct gap, at Γ, is forbidden or nearly so: its Kane energy 2|p|²/m is under 0.01 eV. The first transition at that point whose mean Kane energy is 1 eV or more lies 0.25 eV higher.", "Some polarisation reaches 1 per μm at 2.79 eV, and at 3.17 eV all of them do, a spread of 0.39 eV. By axis, it is first reached at 3.17 eV along a, 2.79 eV along b and 2.84 eV along c.", "Up to 10 eV, the mean ε₂, smoothed, has peaks of 5.6 at 3.9 eV, 5.7 at 5.4 eV and 5.3 at 6.8 eV.", "The mean index rises by 0.1931 from 656 to 486 nm, for an Abbe number of 7.8, which doesn't count, since the crystal absorbs at or near those wavelengths.", "Sunlight (AM1.5G) offers 4.3 mA/cm² above the band gap of 2.67 eV, of which a film 500 nm thick on a mirror, with no reflection at its front, absorbs 3.1. With only the radiative loss of a perfect absorber with that gap, a film's efficiency would be 6.8%."]}, "run_times": {"this_property": ["HSE06 single point with band energies (24 atoms, 32 k-points, bands at 2 k-points, spin-polarised): 83 s on 16 vCPUs (AMD EPYC).", "r²SCAN+U single point with independent-particle optics, 2 runs (24 atoms, 160 k-points, spin-polarised): 94 s (1 k-point for the optics, 83 empty bands) and 33 min (113 empty bands) on 16 vCPUs (AMD EPYC).", "Together these used 9.6 vCPU-hours."]}}